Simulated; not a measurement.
{"title": "H₂O(g) → OH* + H*, at the two atoms of one dimer (bare Ge and bare Sn) on otherwise H-covered Ge(001)-2×1", "sort": "dissociative adsorption", "process": "epitaxy on Ge from the vapour, or its doping, pretreatment or contamination", "equation": "H₂O(g) → OH* + H*", "surface": "H-covered Ge(001)-2×1: rows of dimers, eight to a cell. Each dangling bond bears H, except at the reacting site. The site is the two atoms of one dimer (Ge and Sn), which are bare. What it costs to uncover a site isn't counted. In the equation, * marks a group on the surface.", "molecules": ["water"], "series": [{"series": "dissociative adsorption, as the site's atoms change (reaction: H₂O(g) → OH* + H*; crystal: Ge; face: (001)-2×1; cover of the other sites: H; site: the two atoms of one dimer)", "what_changes": "the site's atoms", "here": "at the two atoms of one dimer (bare Ge and bare Sn)"}, {"series": "dissociative adsorption, as the reaction changes (crystal: Ge; face: (001)-2×1; cover of the other sites: H; at the two atoms of one dimer (bare Ge and bare Sn))", "what_changes": "the reaction", "here": "H₂O(g) → OH* + H*"}, {"series": "dissociative adsorption, as the cover of the other sites changes (reaction: H₂O(g) → OH* + H*; crystal: Ge; face: (001)-2×1; at the two atoms of one dimer (bare Ge and bare Sn))", "what_changes": "the cover of the other sites", "here": "H"}], "method": {"slab": "The slab has 7 atomic layers, and was built at the bulk's r²SCAN+rVV10 lattice constants. Its lowest two layers are held, as is the underside's ending of H. The top's reconstruction and cover were chosen, and weren't tested against others. For this record DFT relaxed all but the 64 held atoms of the slab's 158 (SnGe₁₁₁H₄₆), in a periodic cell of 16.00 by 16.00 Å at 90° (2.56 nm²) that is 25 Å high.", "dft": "Plane-wave PAW DFT in our DFT code, with a cutoff of 540 eV (around which the plane waves fade out), the single k-point (0.25, 0.25), Gaussian smearing of 0.02 eV and a dipole correction. Each gas is one molecule in a box, at the same cutoff. Structures were converged on r²SCAN+rVV10's own forces, to 0.03 eV/Å unless a doubt says otherwise, by our optimiser, in which a learned potential only chooses the next point. Each energy is then a single point with a search for lower electronic states, magnetic ones included. The values in HSE06-D3(BJ), rev-vdW-DF2 and RPBE are such single points on r²SCAN+rVV10's structures, and not those methods' own minima or saddles. RPBE has no dispersion term, so can put a state that dispersion binds, as it does a large adsorbed molecule, far too high.", "search": "Paths were searched with the potential PET-MAD (PET-MAD-S 1.6, learned from r²SCAN without spin), with D3(BJ) added. From 2 choices of reacting atoms it relaxed 97 poses with the bonds half made, tried to climb from 16 of them to saddles, and drove the bonds from 10 other starts, and found 24 paths, repeats included. The choices were of these sorts: OH goes to the Ge atom and H to the Sn atom; OH goes to the Sn atom and H to the Ge atom. 2 of the lowest paths were then tried in DFT. The record gives one that runs downhill from the gas if there is one, and otherwise the lowest, preferring those without side reactions. Each saddle has a negative curvature in DFT, and was followed down on both sides. A lower path, or another reaction altogether, may exist. Any barrier between the gas and the path's start wasn't searched for in DFT.", "clusters": "A value “on a cluster” is the slab's in HSE06-D3(BJ), plus the named method's less HSE06-D3(BJ)'s on H14Ge8OSn, which is cut from each structure around the reacting atoms, with H on its 12 cut bonds. A gas is its own cluster. Those runs are our DFT code's, all-electron and scalar-relativistic, with the functionals in x2c-TZVPPall with added diffuse functions, and with no counterpoise correction. Whatever the cluster leaves out, such as most of a molecule's binding by dispersion, stays the hybrid's. As a test of the cut, the change from r²SCAN+rVV10 to HSE06-D3(BJ) in the barrier differs by 0.01 eV between cluster and slab, or 1% of that value.", "zero_point_terms": "They are harmonic, from the vibrations of 9 atoms at and around the reacting bonds, with all the others held. Each is for r²SCAN+rVV10's own states, and needn't suit a method whose value is between others.", "warnings": "The optimiser's points go through the program's interface for dynamics, which can warn of a trajectory's energy whenever the search jumps to an unrelated structure. A real change of electronic state at a given structure shows against its single point, and is then listed as a doubt."}, "known_errors": ["This sort of step missed our check against measurements. Against 3 measured activation energies of hydrides' and HCl's sticking on Si(001) and Ge(001), with zero-point terms added and the lowest of our mechanisms for each, r²SCAN+rVV10 was off by 0.33 eV on average (98% of their mean size), and too low in each. On the same structures the error was 0.26 eV (77%) in HSE06-D3(BJ), 0.21 eV (62%) in rev-vdW-DF2, 0.19 eV (57%) in RPBE. An apparent activation energy of sticking is only a rough measure of the saddle's energy from the gas.", "In 94 random steps of this kind, a second search with two to four times the tries found a path more than 0.1 eV lower, or one with no barrier, in 6, where barriers averaged 1.0 eV. Six slower ones hadn't ended, and neither search can find a mechanism that wasn't among its routes.", "On our structures, mostly of non-metals, VASP's single points repeated 133 of r²SCAN+rVV10's barriers to 0.008 eV on average (1% of their mean size), and 159 reaction energies to 0.012 eV (1%). A finer k-mesh moved such values by under 0.01 eV on average (under 1%), and by 0.17 eV at most.", "Energies are electronic ones, extrapolated to no smearing, with no zero-point, thermal or entropy terms and no spin–orbit coupling. They hold for this slab and coverage, and the slab's size wasn't varied for this case."], "reacting_bonds": {"site_and_mechanism": "OH goes to the Sn atom and H to the Ge atom", "bonds_to_form": ["O159–Sn12", "H160–Ge11"], "bonds_to_break": ["O159–H160"]}, "outcome": "One saddle was found on the path.", "values": [{"quantity": "barrier", "definition": "The energy of the saddle less that of the adsorbed complex. The path itself starts 0.04 eV above the latter, and no barrier between those two was calculated.", "eV": {"r²SCAN+rVV10": 0.95, "HSE06-D3(BJ)": 1.11, "rev-vdW-DF2": 1.06, "RPBE": 1.1, "ωB97M-V on a cluster": 1.21}, "agreement": "The slab's 3 methods with dispersion span 0.16 eV, or 17% of r²SCAN+rVV10's value.", "zero_point_term_to_add_eV": {"r²SCAN+rVV10": -0.18}}, {"quantity": "saddle's energy from the gas", "definition": "The energy of the saddle less that of the reactants apart. It's negative where the saddle lies below the gas's level.", "eV": {"r²SCAN+rVV10": 0.34, "HSE06-D3(BJ)": 0.57, "rev-vdW-DF2": 0.57, "RPBE": 0.89, "ωB97M-V on a cluster": 0.57}, "agreement": "The slab's 3 methods with dispersion agree on the sign, and span 0.23 eV, or 68% of r²SCAN+rVV10's value. RPBE, without dispersion, has the same sign as r²SCAN+rVV10.", "zero_point_term_to_add_eV": {"r²SCAN+rVV10": -0.09}}, {"quantity": "reverse barrier", "definition": "The energy of the saddle less that of the path's end.", "eV": {"r²SCAN+rVV10": 1.39, "HSE06-D3(BJ)": 1.46, "rev-vdW-DF2": 1.21, "RPBE": 1.31, "ωB97M-V on a cluster": 1.64}, "agreement": "The slab's 3 methods with dispersion span 0.25 eV, or 18% of r²SCAN+rVV10's value.", "zero_point_term_to_add_eV": {"r²SCAN+rVV10": -0.06}}, {"quantity": "adsorption energy", "definition": "The energy of the adsorbed complex less that of the reactants apart. It's negative where the gas binds, before it reacts. Only places near the reacting sites were searched.", "eV": {"r²SCAN+rVV10": -0.61, "HSE06-D3(BJ)": -0.54, "rev-vdW-DF2": -0.5, "RPBE": -0.21, "ωB97M-V on a cluster": -0.63}, "agreement": "The slab's 3 methods with dispersion agree on the sign, and span 0.11 eV, or 18% of r²SCAN+rVV10's value. RPBE, without dispersion, has the same sign as r²SCAN+rVV10.", "zero_point_term_to_add_eV": {"r²SCAN+rVV10": 0.09}}, {"quantity": "reaction energy", "definition": "The energy of the path's end less that of the reactants apart. It's negative where the step releases energy. The product is the minimum in which this path ends, and may not be the lowest.", "eV": {"r²SCAN+rVV10": -1.05, "HSE06-D3(BJ)": -0.89, "rev-vdW-DF2": -0.64, "RPBE": -0.42, "ωB97M-V on a cluster": -1.07}, "agreement": "The slab's 3 methods with dispersion agree on the sign, and span 0.41 eV, or 39% of r²SCAN+rVV10's value. RPBE, without dispersion, has the same sign as r²SCAN+rVV10.", "zero_point_term_to_add_eV": {"r²SCAN+rVV10": -0.03}}], "rate_constants": {"about": "log₁₀ of rates in s⁻¹ over one saddle at one site, by harmonic transition-state theory. Each takes its method's energies, and r²SCAN+rVV10's quantum vibrations of the atoms that the zero-point terms cover, with those under 50 cm⁻¹ raised to that. The spread is that of the methods with dispersion. It isn't the whole error, since tunnelling, other paths, anharmonic motion and the other atoms' entropy are left out. None is given where a barrier is too low for the theory, or from a molecule that the method binds by under 3kT. They haven't been checked against measurements, and aren't rates of growth or etching.", "tables": [{"of": "From the gas over the saddle. It's for a free site and an ideal gas at 1 Torr, and holds while adsorbed molecules mostly desorb again. None is given where they would mostly fill the site.", "rates": [{"celsius": 300, "log10_per_second": {"r²SCAN+rVV10": 0.0, "HSE06-D3(BJ)": -2.0, "rev-vdW-DF2": -1.9, "RPBE": -4.8, "ωB97M-V on a cluster": -2.0}, "spread_in_decades": 2.0}, {"celsius": 400, "log10_per_second": {"r²SCAN+rVV10": 0.4, "HSE06-D3(BJ)": -1.3, "rev-vdW-DF2": -1.3, "RPBE": -3.7, "ωB97M-V on a cluster": -1.4}, "spread_in_decades": 1.8}, {"celsius": 500, "log10_per_second": {"r²SCAN+rVV10": 0.7, "HSE06-D3(BJ)": -0.8, "rev-vdW-DF2": -0.8, "RPBE": -2.9, "ωB97M-V on a cluster": -0.8}, "spread_in_decades": 1.5}]}, {"of": "From the adsorbed complex over the saddle. The molecule can desorb instead, so this doesn't rank gases by how readily they react.", "rates": [{"celsius": 300, "log10_per_second": {"r²SCAN+rVV10": 5.1, "HSE06-D3(BJ)": 3.7, "rev-vdW-DF2": 4.1, "RPBE": null, "ωB97M-V on a cluster": 2.8}, "spread_in_decades": 2.3}, {"celsius": 400, "log10_per_second": {"r²SCAN+rVV10": 6.1, "HSE06-D3(BJ)": 4.9, "rev-vdW-DF2": 5.3, "RPBE": null, "ωB97M-V on a cluster": 4.1}, "spread_in_decades": 2.0}, {"celsius": 500, "log10_per_second": {"r²SCAN+rVV10": 6.8, "HSE06-D3(BJ)": 5.8, "rev-vdW-DF2": 6.1, "RPBE": null, "ωB97M-V on a cluster": 5.2}, "spread_in_decades": 1.6}]}, {"of": "Backwards from the path's end over the saddle.", "rates": [{"celsius": 300, "log10_per_second": {"r²SCAN+rVV10": 0.7, "HSE06-D3(BJ)": 0.1, "rev-vdW-DF2": 2.3, "RPBE": 1.4, "ωB97M-V on a cluster": -1.5}, "spread_in_decades": 3.8}, {"celsius": 400, "log10_per_second": {"r²SCAN+rVV10": 2.4, "HSE06-D3(BJ)": 1.9, "rev-vdW-DF2": 3.8, "RPBE": 3.1, "ωB97M-V on a cluster": 0.6}, "spread_in_decades": 3.2}, {"celsius": 500, "log10_per_second": {"r²SCAN+rVV10": 3.7, "HSE06-D3(BJ)": 3.3, "rev-vdW-DF2": 5.0, "RPBE": 4.3, "ωB97M-V on a cluster": 2.1}, "spread_in_decades": 2.9}]}]}, "states": {"about": "All of these are r²SCAN+rVV10's, unless a key names another method. An atom's number is its place in the cell, and a bonded neighbour is any atom within about 1.3 times the sum of the covalent radii, which at a saddle can be a mere contact. Energies count from the surface before the step, with any arriving gas far away. An imaginary wavenumber is from DFT's curvature along a direction that the optimiser's model gave, so its size is a lower limit. Stiff vibrations are the harmonic ones above 1300 cm⁻¹, of the atoms around the reacting bonds alone. Bader's charges are left out where their basins were doubtful, and on a slab with covalent bonds between like atoms, where their signs can mislead. Löwdin's are on another scale, and are too positive by the electrons that their orbitals miss, as their mean shows. A slab's gap and edges are those of the whole thin slab at its k-points, surface states and underside included, so they aren't the material's own. Those points omit Γ, so they can overstate even the slab's gap, and serve only to compare states. Where a molecule has no bound empty level, its LUMO is a state of its box. The dipole is the whole cell's, and is positive where its positive end is on top.", "in_order": [{"state": "the surface before the step", "is": "a minimum", "bonded_neighbours_Å": {"Ge11": "Ge23 2.43, Ge27 2.43, Sn12 2.73", "Sn12": "Ge28 2.71, Ge24 2.71, Ge11 2.73"}, "loewdin_charges_e": {"Ge11": 0.16, "Sn12": 0.08, "mean of all atoms": 0.03}, "gap_eV": {"r²SCAN+rVV10": 1.05, "HSE06-D3(BJ)": 1.43}, "band_edges_from_the_vacuum_eV": {"r²SCAN+rVV10": {"highest_filled": -5.06, "lowest_empty": -4.02}, "HSE06-D3(BJ)": {"highest_filled": -5.22, "lowest_empty": -3.79}}, "dipole_e_Å": 0.17}, {"state": "the arriving gas", "is": "a molecule of H₂O", "lengths_Å": {"O159–H160": 0.96}, "stiff_vibrations_per_cm": [1642, 3812, 3915], "bonded_neighbours_Å": {"O159": "H160 0.96, H161 0.96", "H160": "O159 0.96"}, "loewdin_charges_e": {"O159": -0.73, "H160": 0.43, "mean of all atoms": 0.04}, "homo_lumo_gap_eV": {"r²SCAN+rVV10": 7.22, "HSE06-D3(BJ)": 7.97}}, {"state": "the adsorbed complex", "is": "a minimum off the path, the lowest that was found with the gas whole, which may lie at another site", "energy_eV": -0.61, "lengths_Å": {"O159–H160": 0.97, "O159–Ge11": 2.24, "H161–Ge11": 2.7}, "stiff_vibrations_per_cm": [1619, 3702, 3800], "bonded_neighbours_Å": {"Ge11": "O159 2.24, Ge23 2.45, Ge27 2.45, Sn12 2.77", "O159": "H160 0.97, H161 0.97, Ge11 2.24", "H160": "O159 0.97", "H161": "O159 0.97"}, "loewdin_charges_e": {"Ge11": 0.23, "O159": -0.6, "H160": 0.45, "H161": 0.44, "mean of all atoms": 0.03}, "gap_eV": {"r²SCAN+rVV10": 1.69, "HSE06-D3(BJ)": 2.07}, "dipole_e_Å": 0.42, "other_bonds_since_the_reactants": "Ge11–O159 formed"}, {"state": "the path's start", "is": "a minimum", "energy_eV": -0.57, "lengths_Å": {"O159–Sn12": 2.43, "H160–Ge11": 3.78, "O159–H160": 0.97}}, {"state": "the saddle", "is": "a saddle", "energy_eV": 0.34, "lengths_Å": {"O159–Sn12": 2.14, "H160–Ge11": 1.75, "O159–H160": 1.43}, "angles_deg": {"H160–O159–Sn12": 83, "O159–H160–Ge11": 138}, "imaginary_wavenumber_per_cm": 1149, "stiff_vibrations_per_cm": [3770], "bonded_neighbours_Å": {"Ge11": "H160 1.75, Ge27 2.45, Ge23 2.46, Sn12 2.66", "Sn12": "O159 2.14, Ge24 2.60, Ge28 2.60, Ge11 2.66", "O159": "H161 0.97, Sn12 2.14", "H160": "Ge11 1.75"}, "loewdin_charges_e": {"Ge11": -0.18, "Sn12": 0.62, "O159": -0.71, "H160": 0.18, "mean of all atoms": 0.03}, "gap_eV": {"r²SCAN+rVV10": 1.78, "HSE06-D3(BJ)": 2.16}, "dipole_e_Å": 0.25}, {"state": "the path's end", "is": "a minimum", "energy_eV": -1.05, "lengths_Å": {"O159–Sn12": 1.99, "H160–Ge11": 1.54, "O159–H160": 3.94}, "stiff_vibrations_per_cm": [2064, 3824], "bonded_neighbours_Å": {"Ge11": "H160 1.54, Ge27 2.44, Ge23 2.44, Sn12 2.66", "Sn12": "O159 1.99, Ge24 2.62, Ge28 2.62, Ge11 2.66", "O159": "H161 0.96, Sn12 1.99", "H160": "Ge11 1.54"}, "loewdin_charges_e": {"Ge11": 0.02, "Sn12": 0.73, "O159": -0.77, "H160": -0.01, "mean of all atoms": 0.03}, "gap_eV": {"r²SCAN+rVV10": 1.78, "HSE06-D3(BJ)": 2.17}, "dipole_e_Å": 0.03}]}, "structures": {"about": "Positions in Å of the reacting groups and the atoms that hold them, with the vacuum along +z. The slab is periodic in its plane, so two bonded atoms may be printed a cell apart. The minima and saddles are r²SCAN+rVV10's.", "the path's start": "Ge11 8.27 8.00 15.81; Sn12 10.92 8.00 15.25; Ge23 8.11 6.11 14.15; Ge24 11.93 5.89 14.08; Ge27 8.10 9.89 14.14; Ge28 11.91 10.09 14.04; O159 11.95 8.40 17.41; H160 11.26 8.51 18.07; H161 12.42 9.25 17.36", "the saddle": "Ge11 8.41 8.00 15.53; Sn12 11.05 8.00 15.26; Ge23 8.09 6.02 14.12; Ge24 11.94 5.86 14.09; Ge27 8.09 9.98 14.11; Ge28 11.94 10.14 14.08; O159 10.75 7.97 17.38; H160 9.37 8.04 17.00; H161 11.04 8.73 17.89", "the path's end": "Ge11 8.57 8.00 15.40; Sn12 11.23 8.00 15.50; Ge23 8.10 6.00 14.08; Ge24 11.92 5.91 14.08; Ge27 8.10 10.01 14.08; Ge28 11.92 10.09 14.09; O159 11.79 7.99 17.42; H160 7.90 8.00 16.78; H161 12.72 7.77 17.52"}, "run_times": ["relaxations with the learned potential PET-MAD and D3(BJ) (158 atoms): 48 s on 8 vCPUs (AMD EPYC).", "r²SCAN+rVV10 relaxation in our DFT code, with the learned potential PET-MAD choosing the steps, 6 runs (158 to 161 atoms): 99 to 422 s each on 16 vCPUs (AMD EPYC, Intel Xeon).", "r²SCAN+rVV10 single point in our DFT code, with a search for lower electronic states, 9 runs (158 to 161 atoms): 179 to 616 s each on 16 vCPUs (AMD EPYC, AMD EPYC 9755, Intel Xeon).", "search for the step's paths with the learned potential PET-MAD and D3(BJ) (161 atoms): 3,402 s on 16 vCPUs (Intel Xeon).", "r²SCAN+rVV10 relaxation of a molecule in our DFT code, with the learned potential PET-MAD choosing the steps (3 atoms): 17 s on 8 vCPUs (AMD EPYC).", "r²SCAN+rVV10 single point of a molecule in our DFT code, with a search for lower electronic states (3 atoms): 13 s on 8 vCPUs (AMD EPYC).", "r²SCAN+rVV10 search for saddles and their ends in our DFT code, with the learned potential PET-MAD choosing the steps (161 atoms): 2,538 s on 16 vCPUs (Intel Xeon).", "rev-vdW-DF2 single point of a molecule in our DFT code, with a search for lower electronic states (3 atoms): 9 s on 8 vCPUs (AMD EPYC).", "RPBE single point of a molecule in our DFT code, with a search for lower electronic states (3 atoms): 5 s on 8 vCPUs (AMD EPYC).", "HSE06-D3(BJ) single point of a molecule in our DFT code, with a search for lower electronic states (3 atoms): 10 s on 8 vCPUs (AMD EPYC).", "rev-vdW-DF2 single point in our DFT code, with a search for lower electronic states (158 atoms): 271 s on 16 vCPUs (AMD EPYC).", "RPBE single point in our DFT code, with a search for lower electronic states (158 atoms): 225 s on 16 vCPUs (AMD EPYC).", "HSE06-D3(BJ) single point in our DFT code, with a search for lower electronic states (158 atoms): 41 s on one H100.", "rev-vdW-DF2 single points on 3 structures in our DFT code, with a search for lower electronic states (161 atoms): 1,707 s on 16 vCPUs (Intel Xeon).", "RPBE single points on 3 structures in our DFT code, with a search for lower electronic states (161 atoms): 505 s on 16 vCPUs (AMD EPYC).", "HSE06-D3(BJ) single points on 3 structures in our DFT code, with a search for lower electronic states (161 atoms): 130 s on one H100.", "r²SCAN+rVV10 force constants by finite differences in our DFT code, 4 runs (158 to 161 atoms): 1,618 to 4,480 s each on 16 vCPUs (AMD EPYC, Intel Xeon).", "r²SCAN+rVV10 force constants by finite differences in our DFT code (3 atoms): 33 s on 8 vCPUs (AMD EPYC).", "single points of a molecule or a capped cluster in HSE06-D3(BJ), ωB97M-V, r²SCAN+rVV10, in a triple-zeta basis, in our DFT code, 2 runs (3 to 21 atoms): 4 to 49 s each on 8 vCPUs (AMD EPYC, AMD EPYC 9755).", "single points of a molecule or a capped cluster in HSE06-D3(BJ), ωB97M-V, r²SCAN+rVV10, in a triple-zeta basis, in our DFT code, 3 runs (24 atoms): 37 to 59 s each on 16 vCPUs (AMD EPYC, Intel Xeon)."]}